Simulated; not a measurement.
{"formula": "MoAl", "space_group": "P4/nmm", "property": "relaxed structure and formation energy", "method": {"name": "r²SCAN", "program": "dft", "known_error": "On alloys and other crystals with few anions or none in our tests, it missed measured formation enthalpies by 0.05 eV per atom and volumes by 1.5% on average. Its competing phases and elements may have used any of our builds. Put on one zero, their energies agreed within 0.13 meV per atom in nine of ten, but about one magnetic run in fifty ended in another state."}, "notes": ["A learned potential took the relaxation's first steps, and DFT finished it. No distortion of lower symmetry was looked for, except any that an order of spins or orbitals brings, so the crystal may be unstable against one.", "The hull is built from a list of measured and predicted phases of these elements, in the same method. Most of those were relaxed by a learned potential and then loosely by DFT, which in a few left the potential's cell as it was.", "In our tests the cohesive energies of 22 transition metals missed by 0.4 eV per atom on average, and a compound carries its elements' errors in proportion.", "The states at the Fermi level are averaged over about 0.1 eV.", "The formation energy is relative to bcc Mo and fcc Al.", "Our list of phases has no other structure of this formula, so none was compared."], "values": {"formation_energy_eV_per_atom": -0.25, "energy_above_hull_meV_per_atom": 67, "cohesive_energy_eV_per_atom": 4.86, "band_gap_eV": 0.0, "states_at_fermi_level_per_eV_per_atom": 0.43, "unenhanced_sommerfeld_coefficient_mJ_per_K2_per_mol_of_atoms": 1.0, "density_g_per_cm3": 6.7, "volume_Å3_per_atom": 15.23, "magnetic_order": "none", "dimensions_of_bonding": 3, "is_polar": false, "nearest_neighbours_Å": {"Mo–Mo": 2.65, "Al–Al": 2.72}, "neighbours": {"Mo": "8 Mo (4 at 2.65 and 4 at 3.21 Å) and 6 Al (4 at 2.73, 1 at 2.88 and 1 at 3.01 Å)", "Al": "8 Al (4 at 2.72 and 4 at 3.21 Å) and 6 Mo (4 at 2.73, 1 at 2.88 and 1 at 3.01 Å)"}, "lowest_mixture_of_other_formulas": [{"formula": "Mo3Al8", "space_group": "C2/m", "share_of_atoms": 0.524, "formation_energy_eV_per_atom": -0.372, "structure_is_from": "the Materials Project"}, {"formula": "Mo3Al", "space_group": "Pm-3n", "share_of_atoms": 0.476, "formation_energy_eV_per_atom": -0.257, "structure_is_from": "the Materials Project"}], "energy_above_that_mixture_meV_per_atom": 67}, "structure": {"origin_choice": 2, "cell": {"a": 3.215, "c": 5.894}, "sites": [["Mo", "2c", 0.25, 0.25, 0.1161], ["Al", "2c", 0.25, 0.25, 0.6267]], "relaxed_in": "r²SCAN", "before_relaxation": {"source": "a calculated one from the Alexandria database", "space_group": "P4/nmm", "origin_choice": 2, "cell": {"a": 3.241, "c": 5.887}, "sites": [["Mo", "2c", 0.25, 0.25, 0.1169], ["Al", "2c", 0.25, 0.25, 0.6264]]}}, "notes_on_the_results": {"notes": ["The relaxed crystal is itself among the listed phases, one from Alexandria.", "No lower state came from starting with parallel spins."]}, "run_times": {"relaxation_and_ground_state": ["The learned potential PET-MAD, first guess at the structure, which DFT may not use (4 atoms): 15 s on 4 vCPUs (Intel Xeon).", "r²SCAN single point, 4 runs (4 atoms): from 2 s (512 k-points, light settings) to 10 s (512 k-points, spin-polarised, light settings) on 4 vCPUs, summing to 19 s.", "r²SCAN relaxation, 2 runs (4 atoms, 6 steps): 12 s (576 k-points) and 18 s (3,388 k-points) on 4 vCPUs (Intel Xeon).", "r²SCAN single point with band energies (4 atoms, 720 k-points, bands at 300 k-points): 6 s on 4 vCPUs (Intel Xeon Platinum 8488C).", "Together these used 4.7 vCPU-minutes."]}}